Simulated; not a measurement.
{"material": "amorphous SiO₂/largely crystalline HfO₂ with an oxide layer of 75% Sm and 25% Zr", "family": "dipole layers between amorphous silica and largely crystalline hafnia", "design": {"dopant": "Zr", "codopant": "Sm", "share": 75}, "added_cations_1e14_per_cm2": {"Sm": 5.44, "Zr": 1.81}, "method": "Learned potentials made this structure. NEP89 quenched the two films, and PET-MAD relaxed them, and then, with every mass set to 25 u, melted the middle of the stack at 5000 K, held it at 3200 K for 4.5 ps, cooled it to 1400 K in 9 ps and then to 100 K, and relaxed it. r²SCAN in our DFT code at 500 eV (PAW, Γ point, dipole correction) then relaxed it for up to 12 steps, towards 0.12 eV/Å. Atoms tagged 0 stayed where the potentials put them, and those tagged 2 moved as one body. The undoped stacks' and crystalline oxides' values were calculated beforehand in our DFT code, with the same PAW files. A threshold shift is the vacuum step of a blank, which is the same stack with a layer of HfO₂, less this stack's. The learned potential is poor for open 4f shells, so it melted Y in place of Sm, and only the DFT relaxation tells the two apart. There Sm is trivalent, with its 4f electrons held in the core, so their levels are left out of the gap.", "check_against_measurements": "This method missed its check: for six elements, differences between mean shifts were 0.32 V off, where 0.25 was allowed and predicting no change gives 0.44. That supports a large change's direction, and not its size. The other quantities are unchecked. No measured shift was compared for Sm. No measured shift was compared for Zr.", "limits": "There is no silicon channel, gate metal or fixed charge, and the layer was put at the interface by hand. The potentials have no explicit long-range electrostatics. PET-MAD's energies favour large dipoles more than r²SCAN's do, so it probably exaggerates differences between layers. The slab's free faces can set its gap. The melt's height is fixed by an assumed volume for each oxide, which the added thickness mostly repeats.", "note": "This is one small glass. Its step scatters from glass to glass by 0.6 to 1.2 V, depending on the layer, so only the mean of many is a prediction. A state's shares are as our DFT code divides it among the atoms, and another division would give other shares.", "caution": "Some of these results are doubtful; see the notes after them.", "zero_of_the_shifts": "The blank only adds HfO₂ to HfO₂, which should shift nothing, yet its vacuum step lies 0.26 ± 0.05 V from that of the stack with no layer, for an unknown cause. So the zero of these shifts is unsure by about that much, and those from the blank were mostly more negative than the measured ones.", "threshold_shift_of_all_cells_V": {"mean": -0.406, "standard_error": 0.067, "cells": 128, "mean_from_the_stack_with_no_layer": -0.142}, "r2SCAN": {"vacuum_step_hafnia_less_silica_eV": -1.551, "slab_gap_eV": 4.454, "highest_filled_state_shares": {"Si": 0.03, "O": 0.96, "Hf": 0.0, "Sm": 0.01, "Zr": 0.0}, "lowest_empty_state_shares": {"Si": 0.0, "O": 0.4, "Hf": 0.56, "Sm": 0.03, "Zr": 0.0}, "threshold_shift_V": 0.043, "largest_force_left_eV_per_angstrom": 0.085, "dopants": {"Sm": {"effective_coordination_number": 4.97, "oxygen_bond_angstrom": 2.301, "share_of_its_oxygens_on_Si": 0.41, "share_of_its_oxygens_on_Hf": 0.67}, "Zr": {"effective_coordination_number": 5.77, "oxygen_bond_angstrom": 2.112, "share_of_its_oxygens_on_Si": 0.54, "share_of_its_oxygens_on_Hf": 0.54}}, "Si_O_Si_bridges": 39, "oxygens_on_one_Si": 18, "O_O_bonds": 0}, "structure_from_the_learned_potentials": {"cell_angstrom": [10.5, 10.5, 30.0], "elements": "Si O O O O O O Si O Si O O Si O Si Si O O O O O O O Si O Si Si Si O Si O O Si O Si O O O Si Si O O O O O O Si Si O O O O O O Si Si O O O O O Si Si O O O O Si O Si O Si O Hf Hf O Hf Hf Hf O O Hf Hf O O Hf Hf O Hf O O O O O O O Hf O Hf Hf O O O Hf O O O O O O Hf O O Hf O O O Hf O O O Hf O O O Hf O Hf O O O O O O O Hf Hf O Hf Hf O O O O O O Sm O O Sm Zr O O O Sm O Sm O Zr O Sm O Sm O O", "tags": "000101010101000101100110101010011100000101101001111000110010110010111110122221212221221211212122211112212211221111111222222112211121212112212111111111111111111111111", "positions_angstrom": [[4.192, 7.309, 6.562], [10.113, 2.678, 7.238], [5.676, 0.878, 5.44], [4.49, 7.804, 13.006], [7.445, 2.252, 6.945], [3.795, 10.074, 12.231], [2.158, 2.069, 6.716], [4.969, 8.976, 11.995], [2.629, 6.923, 6.334], [9.612, 3.803, 16.106], [1.363, 6.406, 8.662], [2.288, 5.497, 10.878], [7.486, 5.762, 8.896], [6.693, 7.176, 8.783], [5.198, 10.013, 6.259], [8.948, 0.21, 9.955], [8.448, 8.192, 6.695], [7.813, 5.069, 10.324], [8.418, 4.944, 16.076], [10.499, 6.681, 6.294], [5.989, 3.708, 5.572], [3.813, 3.39, 10.343], [2.038, 8.158, 10.656], [3.377, 1.341, 7.512], [10.093, 1.252, 12.459], [1.363, 6.176, 7.034], [7.968, 9.617, 12.582], [5.959, 2.256, 6.322], [4.97, 7.428, 17.124], [1.162, 3.162, 7.398], [6.44, 9.789, 7.28], [8.702, 5.708, 12.747], [1.406, 6.744, 10.273], [0.004, 10.438, 10.067], [8.837, 1.728, 7.542], [5.156, 6.067, 6.202], [8.263, 9.516, 9.098], [6.666, 4.734, 7.942], [5.213, 7.354, 9.4], [8.485, 4.471, 11.67], [4.788, 8.552, 5.656], [7.815, 8.559, 16.226], [4.795, 5.935, 10.114], [4.737, 2.256, 7.422], [8.12, 0.132, 11.358], [1.644, 3.34, 8.953], [6.424, 5.077, 6.348], [5.348, 1.508, 15.839], [6.388, 9.357, 12.695], [6.443, 0.311, 15.92], [7.43, 3.606, 12.524], [8.926, 6.031, 8.213], [8.643, 1.626, 9.15], [3.774, 10.405, 6.928], [7.877, 10.048, 15.723], [9.799, 6.927, 12.561], [4.245, 7.67, 8.159], [7.83, 5.786, 5.847], [5.196, 8.555, 10.465], [1.404, 4.589, 6.711], [8.359, 10.262, 14.073], [0.417, 2.59, 12.145], [8.938, 6.659, 6.702], [8.978, 0.225, 6.93], [0.616, 4.374, 15.887], [2.813, 1.052, 9.009], [10.472, 6.659, 11.095], [2.564, 2.458, 9.897], [1.685, 2.042, 11.201], [3.798, 4.934, 10.935], [8.955, 8.332, 12.448], [8.029, 9.513, 7.488], [3.981, 1.023, 15.07], [9.561, 1.458, 24.134], [4.313, 9.292, 23.033], [0.814, 7.853, 24.557], [6.062, 1.457, 24.134], [7.272, 4.11, 14.442], [9.561, 6.708, 24.132], [4.396, 9.336, 20.885], [2.563, 8.175, 22.74], [7.81, 9.295, 23.036], [2.562, 6.704, 24.13], [2.784, 8.979, 18.81], [0.808, 5.412, 24.499], [0.812, 4.041, 23.031], [9.824, 5.839, 20.467], [7.807, 5.414, 24.506], [2.611, 10.433, 20.269], [0.005, 9.644, 18.332], [7.813, 2.607, 24.56], [4.126, 1.302, 20.338], [6.062, 2.927, 22.744], [3.044, 4.05, 18.681], [7.813, 7.856, 24.56], [4.311, 7.853, 24.559], [7.81, 4.044, 23.034], [9.588, 2.876, 17.442], [6.008, 5.536, 20.38], [5.995, 0.214, 20.429], [7.686, 9.591, 20.925], [2.562, 2.925, 22.739], [4.31, 2.604, 24.558], [4.827, 8.218, 18.872], [7.807, 0.165, 24.508], [9.55, 0.205, 22.549], [9.493, 7.725, 19.582], [6.638, 7.108, 19.391], [0.814, 2.603, 24.558], [2.557, 0.2, 22.548], [2.573, 5.112, 20.339], [7.834, 4.555, 20.898], [4.386, 4.123, 20.915], [4.247, 6.103, 14.019], [9.159, 5.189, 18.779], [9.955, 3.724, 11.491], [9.285, 1.16, 19.454], [0.812, 9.291, 23.032], [9.56, 8.179, 22.745], [6.057, 0.204, 22.548], [0.808, 0.162, 24.501], [4.312, 4.042, 23.031], [2.558, 5.45, 22.547], [1.146, 2.824, 13.582], [4.744, 2.16, 17.217], [6.062, 6.705, 24.133], [6.056, 5.454, 22.547], [4.628, 2.797, 19.126], [0.87, 9.508, 20.927], [0.732, 4.309, 20.879], [4.312, 0.162, 24.504], [2.237, 6.552, 17.461], [6.063, 8.178, 22.745], [1.068, 1.409, 16.023], [9.549, 5.454, 22.547], [0.138, 1.081, 17.839], [9.525, 9.796, 20.196], [9.561, 2.929, 22.745], [2.562, 1.455, 24.131], [1.049, 7.85, 18.478], [4.311, 5.411, 24.503], [2.813, 7.433, 14.897], [1.727, 1.201, 19.013], [1.227, 6.635, 20.079], [9.102, 2.89, 14.832], [5.936, 5.569, 14.827], [3.228, 9.512, 14.337], [5.884, 9.855, 18.695], [4.195, 4.864, 12.499], [8.256, 6.933, 17.568], [10.289, 0.944, 14.456], [4.127, 6.421, 19.783], [10.397, 7.26, 16.854], [1.259, 10.129, 13.765], [8.217, 3.166, 19.176], [9.194, 0.378, 16.239], [1.533, 10.082, 11.421], [6.044, 2.743, 15.052], [1.22, 6.36, 15.615], [6.481, 2.018, 19.718], [4.18, 5.503, 17.299], [5.95, 4.411, 18.682], [2.466, 2.849, 15.244], [3.184, 4.911, 15.363], [0.272, 6.845, 13.834]]}, "structure_after_r2SCAN": {"cell_angstrom": [10.5, 10.5, 30.0], "elements": "Si O O O O O O Si O Si O O Si O Si Si O O O O O O O Si O Si Si Si O Si O O Si O Si O O O Si Si O O O O O O Si Si O O O O O O Si Si O O O O O Si Si O O O O Si O Si O Si O Hf Hf O Hf Hf Hf O O Hf Hf O O Hf Hf O Hf O O O O O O O Hf O Hf Hf O O O Hf O O O O O O Hf O O Hf O O O Hf O O O Hf O O O Hf O Hf O O O O O O O Hf Hf O Hf Hf O O O O O O Sm O O Sm Zr O O O Sm O Sm O Zr O Sm O Sm O O", "tags": "000101010101000101100110101010011100000101101001111000110010110010111110122221212221221211212122211112212211221111111222222112211121212112212111111111111111111111111", "positions_angstrom": [[4.192, 7.309, 6.562], [10.113, 2.678, 7.238], [5.676, 0.878, 5.44], [4.58, 7.831, 12.914], [7.445, 2.252, 6.945], [3.924, 10.145, 12.185], [2.158, 2.069, 6.716], [5.077, 9.03, 11.947], [2.629, 6.923, 6.334], [9.801, 3.831, 16.073], [1.363, 6.406, 8.662], [2.299, 5.45, 10.873], [7.486, 5.762, 8.896], [6.693, 7.176, 8.783], [5.198, 10.013, 6.259], [8.981, 0.209, 9.926], [8.448, 8.192, 6.695], [7.826, 5.093, 10.333], [8.596, 4.964, 16.083], [10.499, 6.681, 6.294], [5.989, 3.708, 5.572], [3.86, 3.394, 10.303], [2.17, 8.106, 10.604], [3.377, 1.341, 7.512], [10.181, 1.249, 12.426], [1.363, 6.176, 7.034], [8.061, 9.65, 12.59], [5.959, 2.256, 6.322], [5.276, 7.406, 17.156], [1.162, 3.162, 7.398], [6.44, 9.789, 7.28], [8.788, 5.709, 12.745], [1.46, 6.722, 10.264], [0.04, 10.454, 9.966], [8.837, 1.728, 7.542], [5.156, 6.067, 6.202], [8.263, 9.516, 9.098], [6.666, 4.734, 7.942], [5.213, 7.354, 9.4], [8.543, 4.481, 11.648], [4.788, 8.552, 5.656], [7.948, 8.616, 16.123], [4.801, 5.951, 10.129], [4.737, 2.256, 7.422], [8.21, 0.143, 11.354], [1.644, 3.34, 8.953], [6.424, 5.077, 6.348], [5.57, 1.612, 15.879], [6.478, 9.391, 12.696], [6.702, 0.464, 15.987], [7.524, 3.601, 12.522], [8.926, 6.031, 8.213], [8.643, 1.626, 9.15], [3.774, 10.405, 6.928], [8.063, 10.116, 15.694], [9.88, 6.945, 12.572], [4.245, 7.67, 8.159], [7.83, 5.786, 5.847], [5.272, 8.592, 10.423], [1.404, 4.589, 6.711], [8.477, 10.343, 14.047], [0.464, 2.607, 12.099], [8.938, 6.659, 6.702], [8.978, 0.225, 6.93], [0.786, 4.425, 15.825], [2.813, 1.052, 9.009], [10.532, 6.704, 11.093], [2.598, 2.476, 9.875], [1.742, 2.072, 11.181], [3.821, 4.922, 10.928], [9.029, 8.349, 12.48], [8.029, 9.513, 7.488], [4.261, 1.101, 15.05], [9.753, 1.435, 24.142], [4.506, 9.268, 23.041], [1.007, 7.829, 24.565], [6.254, 1.433, 24.142], [7.458, 4.201, 14.419], [9.753, 6.684, 24.141], [4.582, 9.302, 20.892], [2.755, 8.152, 22.748], [8.003, 9.271, 23.044], [2.755, 6.681, 24.138], [2.984, 8.966, 18.806], [1.001, 5.389, 24.507], [1.004, 4.018, 23.039], [10.012, 5.843, 20.475], [7.999, 5.391, 24.514], [2.796, 10.412, 20.27], [0.225, 9.647, 18.315], [8.005, 2.583, 24.568], [4.306, 1.266, 20.374], [6.255, 2.904, 22.752], [3.216, 4.025, 18.722], [8.006, 7.833, 24.568], [4.504, 7.83, 24.567], [8.003, 4.021, 23.042], [9.839, 2.886, 17.39], [6.189, 5.523, 20.407], [6.183, 0.171, 20.441], [7.896, 9.592, 20.932], [2.754, 2.901, 22.747], [4.502, 2.58, 24.566], [5.006, 8.194, 18.896], [8.0, 0.142, 24.516], [9.742, 0.182, 22.557], [9.692, 7.74, 19.587], [6.817, 7.116, 19.475], [1.007, 2.58, 24.566], [2.75, 0.177, 22.556], [2.751, 5.102, 20.351], [8.04, 4.587, 20.907], [4.574, 4.1, 20.933], [4.393, 6.145, 13.954], [9.411, 5.212, 18.773], [10.005, 3.736, 11.437], [9.515, 1.149, 19.425], [1.005, 9.268, 23.04], [9.753, 8.156, 22.753], [6.25, 0.181, 22.556], [1.001, 0.139, 24.509], [4.504, 4.019, 23.039], [2.751, 5.427, 22.555], [1.194, 2.854, 13.528], [4.936, 2.196, 17.262], [6.255, 6.681, 24.141], [6.248, 5.43, 22.555], [4.798, 2.774, 19.193], [1.064, 9.49, 20.93], [0.915, 4.302, 20.894], [4.505, 0.138, 24.512], [2.428, 6.57, 17.432], [6.255, 8.154, 22.753], [1.278, 1.415, 15.987], [9.742, 5.431, 22.556], [0.365, 1.077, 17.815], [9.729, 9.798, 20.188], [9.754, 2.906, 22.753], [2.754, 1.432, 24.139], [1.239, 7.843, 18.474], [4.504, 5.388, 24.511], [2.981, 7.452, 14.868], [1.952, 1.182, 18.993], [1.418, 6.615, 20.06], [9.259, 2.928, 14.808], [6.115, 5.664, 14.729], [3.405, 9.579, 14.354], [6.088, 9.818, 18.705], [4.238, 4.845, 12.487], [8.362, 6.978, 17.552], [10.438, 0.998, 14.434], [4.313, 6.402, 19.8], [10.586, 7.317, 16.832], [1.376, 10.174, 13.764], [8.4, 3.161, 19.139], [9.411, 0.383, 16.215], [1.599, 10.07, 11.375], [6.215, 2.902, 15.143], [1.389, 6.398, 15.6], [6.638, 1.975, 19.758], [4.414, 5.44, 17.259], [6.162, 4.389, 18.722], [2.693, 2.878, 15.102], [3.339, 4.984, 15.291], [0.382, 6.865, 13.818]]}, "notes_on_the_results": {"known_limit": "Where our DFT code holds a lanthanide's 4f shell in the core, it uses pslibrary's PAW files with an added f projector. That projector was set by agreement with VASP, so a repeat in VASP isn't wholly independent. "}, "run_times": ["melt and quench of 2 cells with the learned potential PET-MAD, 64 runs (165 atoms): 2,221 to 6,675 s each on 4 vCPUs (AMD EPYC, Intel Xeon).", "r²SCAN relaxation in our DFT code, 128 runs (165 atoms): 161 to 1,222 s each on 16 vCPUs (AMD EPYC, Intel Xeon).", "HSE06 single point in our DFT code, 4 runs (165 atoms): 526 to 1,057 s each on 16 vCPUs (AMD EPYC, Intel Xeon)."]}